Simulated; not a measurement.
{"step": "ZnCl* → Zn* + Cl*", "face": "Rh(111)", "about": "Part of a network of reactions for the thermal atomic layer deposition of Rh on itself. The slab was cut from the crystal at rev-vdW-DF2's lattice (a = 3.811 Å), and is 6.6 Å thick, with its lowest 50% of atoms held. In rev-vdW-DF2's tests of this slab with Cl, CO and an adatom, a finer k-mesh than the energies' moved an energy of adsorption by up to 0.01 eV (0.6%), a wider cell (where the site was the same) by 0.04 eV (2.1%), and more held layers by 0.06 eV (3.0%), where the percentages are of those energies' mean size. The clean slab has no moment in rev-vdW-DF2, but r²SCAN+rVV10 has a magnetic state that is 3 meV an atom lower, which isn't used.", "method": "Plane-wave PAW DFT in our DFT code. rev-vdW-DF2 made the structures and vibrations, from starts that learned potentials proposed, and r²SCAN+rVV10, optB88-vdW and RPBE are single points on those structures. optB88-vdW is close kin to rev-vdW-DF2, so their agreement shows little, and RPBE has no dispersion, so it binds large fragments too weakly. A star marks what is adsorbed. Each fragment is alone in its cell on a clean face, where a film that grows is crowded and rough. Energies are electronic, with no zero-point energy unless they say so. The slab is Rh64, with its lowest 32 atoms held, in a cell of 1.01 nm² by 22.5 Å, with a dipole correction. Its k-mesh is 2×2 shifted for structures and 3×3 shifted for energies, which are extrapolated from a Gaussian smearing of 0.2 eV. Each energy had a search for lower electronic states. rev-vdW-DF2's also tested for a magnet, and the other methods have spin only where it found one. Wavenumbers are with the slab held still, so by the reduced mass the stretch of a bond to one of its atoms is too low, by up to about half where that atom is much the lighter. Reactants and products are each at their lowest found, and apart, from runs that aren't among those timed here. Atoms count as bonded within 1.22 times the sum of their covalent radii plus 0.1 Å, and hollows of different stacking aren't told apart.", "search": "The learned potential PET-MAD began 18 scans and 40 guesses with the bonds half made, and refined the lowest, which it also tried at 24 other places. Another learned potential climbed from 32 copies of the lowest tops. DFT tried 4 of the lowest paths, and a lower one may exist. Moves between sites and conformers are taken to be faster than the step. One calculator jumped between all these structures, which is the likely cause of any warning on its trajectory's energy.", "known_errors": ["Against 15 barriers of small molecules on Ru, Rh, Ir and NiAl, derived from measurements (three are those of functionals that match molecular beams, one of them RPBE), the mean absolute error was 0.41 eV (46% of the mean size) in rev-vdW-DF2, 0.50 (55%) in r²SCAN+rVV10, 0.35 (39%) in optB88-vdW and 0.16 (18%) in RPBE. On average rev-vdW-DF2 put the 7 from the gas 0.56 eV (77%) too low, the 5 splittings on the surface 0.29 eV (31%) too low and the 3 recombinations 0.28 eV (22%) too high. In rev-vdW-DF2, 29 differences between them of over 0.2 eV (0.87 on average) were 58% off, and 86% had the right sign. So rev-vdW-DF2 missed our pass mark (0.2 eV and 25%, with differences under 50% off and 85% right in sign). RPBE met it. Trends between faces are barely tested. No measured case had a halogen, a precursor or a large ligand, or was on Mo or a silicide.", "In all 26 whole reactions that were checked against tabulated enthalpies (of metal halides, carbonyls and RuO₄), all four methods put the way from the gaseous precursor to the film too far uphill, by a mean 1.6 to 1.9 eV a molecule (47% to 57% of the mean size). Their spread doesn't show this error, and how it's shared among the steps is unknown.", "A random 162 steps were searched again on PET-MAD alone, about three times as hard and from another seed. In rev-vdW-DF2 its top was over 0.1 eV lower (about 14% of a typical barrier) in 24, and that much higher in 11. Only 10 of the lower ones were converged saddles that lead to the products, and those were at most 0.5 eV lower.", "As a test of the program alone, VASP made r²SCAN+rVV10 single points on the same structures for 1099 steps of smaller fragments without spin. Its barriers differed from our DFT code's by a mean 0.004 eV (0.6% of their mean size), and by at most 0.03."], "outcome": "The top is a saddle that was converged on DFT's forces, with a negative curvature along its mode. DFT relaxations from its two sides gave the structures before and after it. Those could stop at 0.05 eV/Å, so either may be a shelf and no true minimum.", "top_above_the_reactants_eV": {"rev-vdW-DF2": 0.18, "r²SCAN+rVV10": 0.19, "optB88-vdW": 0.2, "RPBE": 0.59, "range": "0.41 eV, 141% of their mean size (0.02 eV without RPBE)"}, "reaction_energy_eV": {"rev-vdW-DF2": -0.24, "r²SCAN+rVV10": -0.23, "optB88-vdW": -0.17, "RPBE": 0.29, "range": "0.53 eV, 228% of their mean size (0.07 eV without RPBE)", "signs": "differ, but only by RPBE's"}, "rates": {"about": "By transition-state theory, at kT/h over the highest in free energy of the top and the two sides, with no tunnelling, diffusion or count of equivalent paths. Where two fragments meet, a constant is per site, and is to be multiplied by both coverages. The adsorbate's atoms vibrate harmonically on a rigid slab, with imaginary modes and those under 50 cm⁻¹ raised to that, which understates the entropy of what is loosely bound.", "°C": [200, 300, 400], "forward": {"rev-vdW-DF2_zero_point_change_to_the_top_eV": -0.01, "rev-vdW-DF2_prefactor_over_the_top_at_300_°C_per_s": "7.8e+11", "log10_rate_constant_per_s": {"rev-vdW-DF2": [10.1, 10.4, 10.6], "r²SCAN+rVV10": [10.0, 10.3, 10.5], "optB88-vdW": [9.9, 10.2, 10.5], "RPBE": [5.7, 6.8, 7.6], "range": [4.4, 3.6, 3.0], "range_without_RPBE": [0.2, 0.2, 0.1]}}, "backward": {"rev-vdW-DF2_zero_point_change_to_the_top_eV": -0.01, "rev-vdW-DF2_prefactor_over_the_top_at_300_°C_per_s": "6.3e+12", "log10_rate_constant_per_s": {"rev-vdW-DF2": [8.5, 9.2, 9.8], "r²SCAN+rVV10": [8.4, 9.2, 9.8], "optB88-vdW": [9.0, 9.7, 10.2], "RPBE": [9.7, 10.3, 10.7], "range": [1.3, 1.1, 0.9], "range_without_RPBE": [0.6, 0.5, 0.4]}}}, "in_rev-vdW-DF2": {"apart": {"ZnCl*": "Zn to 3 Rh", "Zn*": "Zn to 3 Rh", "Cl*": "Cl to 3 Rh"}, "along_the_path": {"before": {"eV_against_the_top_on_the_structures_mesh": -0.03, "parting_Zn1–Cl2_Å": 2.45, "bonded": "Zn to 3 Rh; Cl to 1 Rh"}, "top": {"eV_against_the_top_on_the_structures_mesh": 0.0, "parting_Zn1–Cl2_Å": 2.54, "bonded": "Zn to 3 Rh; Cl to 1 Rh"}, "after": {"eV_against_the_top_on_the_structures_mesh": -0.4, "parting_Zn1–Cl2_Å": 4.18, "bonded": "Zn to 3 Rh; Cl to 3 Rh"}}, "at_the_top": {"bonds_to_the_slab_Å": {"Zn1–Rh(s)": [2.53, 2.53, 2.58], "Cl2–Rh(s)": [2.42]}, "own_bonds_Å": {"Zn1–Cl2": 2.54}, "bader_charge_e": -0.0, "bader_charges_e": {"Zn1": 0.46, "Cl2": -0.47}, "work_function_eV": {"clean": 5.43, "with_it": 5.16}, "d_band_centre_of_the_bonded_atoms_when_clean_eV": -1.77, "largest_move_of_a_slab_atom_Å": 0.09, "wavenumbers_cm-1": "36i 53 83 111 172 207", "structure_Å": "Zn1 0.00 0.00 1.98; Cl2 -0.70 -2.41 2.32; Rh(s) 1.37 -0.74 -0.02; Rh(s) -0.06 1.64 0.05; Rh(s) -1.48 -0.72 -0.01; Rh(s) -0.05 -3.05 0.08"}}, "run_times": ["a search for a fragment's poses with the learned potential PET-MAD (66 atoms): 81 s on 16 vCPUs (AMD EPYC).", "a search for a step's saddles with the learned potential PET-MAD (66 atoms): 1,337 s on 16 vCPUs (Intel Xeon).", "rev-vdW-DF2 search for a saddle and its ends in our DFT code, with the learned potential PET-MAD choosing the steps, 2 runs (66 atoms): 524 to 634 s each on 16 vCPUs (AMD EPYC, Intel Xeon).", "rev-vdW-DF2 relaxation of a slab in our DFT code (64 atoms): 27 s on 16 vCPUs (AMD EPYC).", "rev-vdW-DF2 single point on a slab in our DFT code, with a search for lower electronic states, 3 runs (64 to 66 atoms): 21 to 305 s each on 16 vCPUs (AMD EPYC).", "r²SCAN+rVV10 single point on a slab in our DFT code, with a search for lower electronic states, 2 runs (64 to 66 atoms): 103 to 194 s each on 16 vCPUs (AMD EPYC, Intel Xeon).", "optB88-vdW single point on a slab in our DFT code, with a search for lower electronic states, 2 runs (64 to 66 atoms): 43 to 95 s each on 16 vCPUs (AMD EPYC, Intel Xeon).", "RPBE single point on a slab in our DFT code, with a search for lower electronic states, 2 runs (64 to 66 atoms): 26 to 102 s each on 16 vCPUs (AMD EPYC, Intel Xeon).", "searches for saddles and their ends with a learned potential, and not DFT (66 atoms): 15 s on one shared H100.", "rev-vdW-DF2 force constants of an adsorbate by finite differences in our DFT code (66 atoms): 196 s on 16 vCPUs (Intel Xeon)."]}